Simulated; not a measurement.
{"formula": "RuAs2", "space_group": "Pnnm", "property": "the gap, split-off energies, and Rashba and valley splittings of an insulator", "method": {"name": "a study of the band edges with spin–orbit coupling, starting from the crystal as relaxed in r²SCAN", "program": "dft", "settings": {"functional": "r2SCAN"}, "run_in": "r²SCAN with spin–orbit coupling", "as_run": ["The DFT code calculated the crystal again in r²SCAN with spin–orbit coupling, self-consistently and with no atom moved."], "in_general": "The DFT code finds the band edges self-consistently with spin–orbit coupling, on the ground state's structure. A Rashba or other linear coefficient is half the slope at which the spins' branches part, from where time reversal joins them. In r²SCAN, split-off energies lie typically 5% under the measurements in Carrier and Wei (arXiv:cond-mat/0403409). One giant Rashba splitting matches Sakano's photoemission (arXiv:1205.3005). The gaps are too narrow. The DFT code gives the levels and spins. Our own scripts take their differences and slopes, and take the crystal field out of a split-off energy by Hopfield's model."}, "notes": ["The DFT code calculated the crystal again in r²SCAN with spin–orbit coupling, self-consistently and with no atom moved.", "The crystal has an inversion, which with time reversal keeps every level twofold, so no band's spins are split."], "values": {"band_gap_with_spin–orbit_coupling_in_r²SCAN_in_eV": 0.58, "split-off_energy_of_the_valence_edge_in_r²SCAN_in_eV": null, "spin_splitting_at_the_valence_edge_in_r²SCAN_in_meV": 0, "linear_coefficient_of_the_valence_edge's_spin_splitting_in_r²SCAN_in_eV_Å": 0, "share_of_Rashba's_pattern_in_the_valence_edge's_spins_in_r²SCAN_in_%": 0, "share_of_the_valence_edge's_spins_on_one_axis_in_r²SCAN_in_%": null, "overall_share_of_the_valence_edge's_spins_on_one_axis_in_r²SCAN_in_%": null, "split-off_energy_of_the_conduction_edge_in_r²SCAN_in_eV": null, "spin_splitting_at_the_conduction_edge_in_r²SCAN_in_meV": 0, "linear_coefficient_of_the_conduction_edge's_spin_splitting_in_r²SCAN_in_eV_Å": 0, "share_of_Rashba's_pattern_in_the_conduction_edge's_spins_in_r²SCAN_in_%": 0, "share_of_the_conduction_edge's_spins_on_one_axis_in_r²SCAN_in_%": null, "overall_share_of_the_conduction_edge's_spins_on_one_axis_in_r²SCAN_in_%": null, "valley_splitting_of_the_valence_edge_in_r²SCAN_in_meV": 0}, "structure": {"cell": {"a": 5.435, "b": 6.202, "c": 3.001}, "sites": [["Ru", "2a", 0, 0, 0], ["As", "4g", 0.1708, 0.3668, 0]], "relaxed_in": "r²SCAN", "starting_structure": "a measured one from the Crystallography Open Database"}, "notes_on_the_results": {"notes": ["Band gap with the coupling: 0.58 eV, indirect, from a point near k = (0.5, 0.5, 0.16) to a point near k = (0, 0, 0.24), against 0.57 eV without it. Here k is in the reciprocal axes of the conventional cell.", "Without the coupling, neither edge is a threefold level that lies clear of the other bands, so no split-off energy is given."]}, "run_times": {"this_calculation": ["r²SCAN+SOC single point with band energies (6 atoms, 160 k-points, with a search for the band edges over many further k-points): 10 s on 16 vCPUs (AMD EPYC)."]}}